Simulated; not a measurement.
{"material": "amorphous SiO₂/largely crystalline HfO₂ with an oxide layer of 75% Sr and 25% Li", "family": "dipole layers between amorphous silica and largely crystalline hafnia", "design": {"dopant": "Sr", "codopant": "Li", "share": 25}, "added_cations_1e14_per_cm2": {"Li": 1.81, "Sr": 5.44}, "method": "Learned potentials made this structure. NEP89 quenched the two films, and PET-MAD relaxed them, and then, with every mass set to 25 u, melted the middle of the stack at 5000 K, held it at 3200 K for 4.5 ps, cooled it to 1400 K in 9 ps and then to 100 K, and relaxed it. r²SCAN at 500 eV (PAW, Γ point, dipole correction) then relaxed it for up to 12 steps, towards 0.12 eV/Å. Atoms tagged 0 stayed where the potentials put them, and those tagged 2 moved as one body. The undoped stacks' and crystalline oxides' values were calculated beforehand in the DFT code, with the same PAW files. A threshold shift is the vacuum step of a blank, which is the same stack with a layer of HfO₂, less this stack's.", "check_against_measurements": "This method missed its check: for six elements, differences between mean shifts were 0.32 V off, where 0.25 was allowed and predicting no change gives 0.44. That supports a large change's direction, and not its size. The other quantities are unchecked. No measured shift was compared for Li. Measured with Sr alone, in other stacks: the most negative of five caps of unknown dose (Kirsch et al., Applied Physics Letters, 2008), whose shifts were 0.25 to 0.6 V in size (Sivasubramani et al., VLSI Symposium 2007).", "limits": "There is no silicon channel, gate metal or fixed charge, and the layer was put at the interface by hand. The potentials have no explicit long-range electrostatics. PET-MAD's energies favour large dipoles more than r²SCAN's do, so it probably exaggerates differences between layers. The slab's free faces can set its gap. The melt's height is fixed by an assumed volume for each oxide, which the added thickness mostly repeats.", "note": "This is one small glass. Its step scatters from glass to glass by 0.6 to 1.2 V, depending on the layer, so only the mean of many is a prediction. A state's shares are as the DFT code divides it among the atoms, and another division would give other shares.", "zero_of_the_shifts": "The blank only adds HfO₂ to HfO₂, which should shift nothing, yet its vacuum step lies 0.26 ± 0.05 V from that of the stack with no layer, for an unknown cause. So the zero of these shifts is unsure by about that much, and those from the blank were mostly more negative than the measured ones.", "threshold_shift_of_all_cells_V": {"mean": -1.219, "standard_error": 0.075, "cells": 128, "mean_from_the_stack_with_no_layer": -0.954}, "r2SCAN": {"vacuum_step_hafnia_less_silica_eV": -0.242, "slab_gap_eV": 4.285, "highest_filled_state_shares": {"Si": 0.0, "O": 0.92, "Hf": 0.04, "Sr": 0.04, "Li": 0.0}, "lowest_empty_state_shares": {"Si": 0.29, "O": 0.65, "Hf": 0.0, "Sr": 0.02, "Li": 0.04}, "threshold_shift_V": -1.542, "largest_force_left_eV_per_angstrom": 0.103, "dopants": {"Li": {"effective_coordination_number": 2.6, "oxygen_bond_angstrom": 1.904, "share_of_its_oxygens_on_Si": 1.0, "share_of_its_oxygens_on_Hf": 0.0}, "Sr": {"effective_coordination_number": 5.04, "oxygen_bond_angstrom": 2.49, "share_of_its_oxygens_on_Si": 0.62, "share_of_its_oxygens_on_Hf": 0.48}}, "Si_O_Si_bridges": 43, "oxygens_on_one_Si": 11, "O_O_bonds": 0}, "structure_from_the_learned_potentials": {"cell_angstrom": [10.5, 10.5, 29.0], "elements": "Si Si Si O O Si O Si O O O O O Si O Si O Si O O O Si O O Si O O O O O Si Si Si O Si Si O Si O O O O Si O Si O O O O O Si Si O O O Si Si O O O Si O O Si O O O O O O O O O O Hf O Hf Hf Hf O O Hf O O O O O O Hf Hf O Hf Hf O O Hf Hf O O Hf Hf Hf O O O Hf O Hf O Hf Hf O O O O O Hf O O Hf O O O O O O O O O O Hf O O O O O Hf O O Hf O O O Hf O Sr O O Li Sr O Li O Sr O Sr O Sr Sr", "tags": "011111111000010101011101111100100011001111100111110000000001000010010111211122221121122112212122121221212111221211121122111121211211222121222221111111111111111", "positions_angstrom": [[6.223, 4.49, 6.679], [6.013, 4.438, 9.776], [8.576, 3.819, 11.402], [3.534, 2.455, 12.435], [9.24, 7.354, 13.323], [1.474, 5.589, 10.667], [1.1, 4.955, 9.23], [1.419, 0.498, 15.296], [0.175, 5.76, 11.57], [4.187, 0.811, 6.029], [7.568, 8.087, 6.13], [6.368, 3.982, 8.207], [7.666, 4.291, 5.931], [4.046, 9.899, 14.474], [9.73, 7.758, 7.612], [4.585, 1.275, 12.102], [4.166, 2.169, 8.223], [7.574, 1.261, 12.292], [9.373, 4.705, 7.866], [8.554, 2.577, 12.449], [3.007, 0.798, 18.073], [6.261, 8.585, 16.128], [4.89, 8.663, 6.484], [0.575, 1.053, 14.077], [9.324, 6.671, 11.859], [5.86, 6.039, 10.115], [8.208, 6.91, 10.613], [7.674, 0.757, 10.722], [3.679, 10.112, 8.322], [10.27, 10.38, 7.339], [7.194, 10.129, 9.669], [9.988, 9.17, 8.353], [6.169, 7.696, 6.939], [6.127, 0.39, 8.504], [6.792, 7.386, 10.06], [3.859, 4.017, 11.898], [9.416, 6.224, 5.582], [9.2, 7.764, 6.077], [9.732, 3.476, 10.275], [2.421, 4.6, 11.478], [3.063, 0.586, 15.039], [10.226, 8.137, 11.113], [1.187, 8.411, 10.516], [8.571, 9.499, 9.03], [10.389, 3.931, 8.878], [6.519, 8.936, 10.637], [7.223, 3.764, 10.551], [8.52, 5.14, 12.33], [2.123, 7.073, 10.43], [8.003, 0.245, 13.399], [9.216, 4.729, 6.236], [3.746, 9.859, 6.702], [6.428, 7.874, 8.563], [5.076, 3.48, 6.074], [2.205, 9.547, 6.162], [0.645, 10.102, 6.006], [0.906, 2.618, 6.336], [0.977, 9.071, 8.973], [0.717, 1.18, 5.534], [4.676, 3.831, 10.475], [3.995, 2.358, 6.603], [5.842, 6.102, 6.641], [2.51, 2.918, 6.21], [4.596, 0.791, 8.985], [4.302, 0.814, 10.548], [0.59, 2.769, 7.956], [10.373, 3.712, 5.66], [1.92, 9.578, 11.311], [10.183, 8.895, 5.311], [4.426, 10.418, 12.952], [6.046, 1.86, 12.403], [4.452, 4.795, 13.136], [9.801, 4.642, 21.867], [10.146, 8.957, 18.57], [8.024, 4.616, 18.054], [7.77, 9.091, 16.496], [1.052, 0.507, 22.16], [6.301, 8.415, 23.257], [2.797, 3.169, 23.259], [6.301, 9.889, 21.868], [4.596, 3.209, 19.676], [9.848, 2.231, 19.528], [6.3, 1.917, 21.674], [2.526, 8.866, 18.421], [5.531, 8.375, 17.624], [4.549, 1.872, 23.632], [1.051, 1.877, 23.632], [4.572, 0.741, 20.09], [6.354, 2.07, 19.518], [9.801, 3.171, 23.26], [2.802, 9.892, 21.874], [9.63, 7.278, 19.56], [6.298, 3.168, 23.259], [9.709, 6.104, 17.967], [1.051, 7.125, 23.633], [9.804, 8.42, 23.261], [4.463, 9.966, 18.535], [2.801, 1.919, 21.674], [1.165, 1.546, 16.515], [4.551, 0.505, 22.159], [4.548, 5.754, 22.153], [8.188, 10.022, 18.296], [6.304, 7.166, 21.67], [4.558, 5.943, 19.989], [8.047, 1.872, 23.63], [1.08, 10.341, 17.96], [5.29, 9.814, 15.515], [2.802, 2.231, 19.527], [8.052, 7.122, 23.626], [1.05, 5.758, 22.156], [6.219, 7.229, 19.514], [1.047, 4.319, 23.686], [8.084, 3.252, 19.687], [1.085, 3.381, 19.759], [6.348, 5.881, 18.038], [4.549, 4.313, 23.68], [1.103, 4.792, 18.046], [1.046, 6.324, 19.876], [9.807, 1.921, 21.676], [2.802, 8.418, 23.259], [6.096, 7.289, 15.237], [3.278, 8.547, 14.171], [2.956, 6.072, 17.986], [8.114, 0.737, 20.034], [8.049, 4.315, 23.682], [8.028, 5.986, 20.008], [9.803, 9.892, 21.872], [4.606, 8.507, 19.934], [1.028, 0.779, 19.88], [6.3, 4.639, 21.867], [2.935, 7.264, 19.571], [6.367, 3.314, 17.87], [4.552, 7.12, 23.626], [2.8, 7.169, 21.672], [9.812, 7.171, 21.673], [2.784, 3.531, 17.889], [8.05, 5.754, 22.155], [7.837, 8.459, 19.505], [2.798, 4.641, 21.871], [8.051, 0.504, 22.159], [4.553, 9.562, 23.684], [8.049, 9.564, 23.685], [1.053, 9.567, 23.689], [4.669, 4.583, 18.077], [8.238, 4.585, 16.039], [2.85, 3.21, 15.335], [1.184, 5.056, 16.057], [6.307, 0.46, 18.179], [3.301, 8.871, 12.299], [3.405, 6.7, 15.645], [9.902, 3.54, 17.9], [2.121, 0.064, 9.735], [9.606, 0.904, 17.889], [9.631, 6.581, 15.569], [4.576, 4.629, 16.096], [6.447, 5.101, 14.428], [0.984, 9.579, 15.97], [10.031, 9.649, 13.044], [9.46, 2.397, 15.664]]}, "structure_after_r2SCAN": {"cell_angstrom": [10.5, 10.5, 29.0], "elements": "Si Si Si O O Si O Si O O O O O Si O Si O Si O O O Si O O Si O O O O O Si Si Si O Si Si O Si O O O O Si O Si O O O O O Si Si O O O Si Si O O O Si O O Si O O O O O O O O O O Hf O Hf Hf Hf O O Hf O O O O O O Hf Hf O Hf Hf O O Hf Hf O O Hf Hf Hf O O O Hf O Hf O Hf Hf O O O O O Hf O O Hf O O O O O O O O O O Hf O O O O O Hf O O Hf O O O Hf O Sr O O Li Sr O Li O Sr O Sr O Sr Sr", "tags": "011111111000010101011101111100100011001111100111110000000001000010010111211122221121122112212122121221212111221211121122111121211211222121222221111111111111111", "positions_angstrom": [[6.223, 4.49, 6.679], [6.049, 4.393, 9.772], [8.572, 3.737, 11.297], [3.597, 2.457, 12.447], [9.032, 7.157, 13.261], [1.485, 5.587, 10.67], [1.063, 4.983, 9.234], [1.49, 0.232, 14.853], [0.216, 5.75, 11.625], [4.187, 0.811, 6.029], [7.568, 8.087, 6.13], [6.368, 3.982, 8.207], [7.666, 4.291, 5.931], [4.194, 9.631, 14.176], [9.73, 7.758, 7.612], [4.665, 1.288, 12.086], [4.166, 2.169, 8.223], [7.563, 1.309, 12.35], [9.373, 4.705, 7.866], [8.603, 2.581, 12.432], [3.271, 0.515, 17.602], [6.457, 8.332, 15.751], [4.89, 8.663, 6.484], [0.592, 0.797, 13.681], [9.34, 6.652, 11.769], [6.029, 5.988, 10.16], [8.39, 6.99, 10.424], [7.651, 0.682, 10.825], [3.679, 10.112, 8.322], [10.27, 10.38, 7.339], [7.194, 10.118, 9.691], [9.988, 9.17, 8.353], [6.169, 7.696, 6.939], [6.127, 0.39, 8.504], [6.889, 7.369, 10.023], [3.866, 4.02, 11.846], [9.416, 6.224, 5.582], [9.2, 7.764, 6.077], [9.757, 3.394, 10.237], [2.401, 4.53, 11.431], [3.123, 0.274, 14.623], [10.356, 8.201, 11.316], [1.261, 8.46, 10.562], [8.571, 9.499, 9.03], [10.389, 3.931, 8.878], [6.555, 8.882, 10.646], [7.218, 3.563, 10.466], [8.466, 5.124, 12.068], [2.128, 7.059, 10.425], [7.891, 0.437, 13.604], [9.216, 4.729, 6.236], [3.746, 9.859, 6.702], [6.428, 7.874, 8.563], [5.076, 3.48, 6.074], [2.205, 9.547, 6.162], [0.645, 10.102, 6.006], [0.906, 2.618, 6.336], [0.977, 9.071, 8.973], [0.717, 1.18, 5.534], [4.673, 3.848, 10.425], [3.995, 2.358, 6.603], [5.842, 6.102, 6.641], [2.51, 2.918, 6.21], [4.596, 0.791, 8.985], [4.371, 0.889, 10.536], [0.59, 2.769, 7.956], [10.373, 3.712, 5.66], [2.215, 9.576, 11.14], [10.183, 8.895, 5.311], [4.738, 10.345, 12.79], [6.074, 1.999, 12.407], [4.481, 4.906, 12.989], [10.077, 4.314, 21.424], [10.41, 8.654, 18.133], [8.298, 4.328, 17.702], [7.984, 8.895, 15.953], [1.328, 0.179, 21.717], [6.577, 8.087, 22.814], [3.073, 2.841, 22.816], [6.577, 9.561, 21.425], [4.879, 2.895, 19.258], [10.098, 1.9, 19.104], [6.576, 1.589, 21.232], [2.785, 8.569, 17.944], [5.931, 8.083, 17.301], [4.825, 1.544, 23.189], [1.327, 1.549, 23.189], [4.812, 0.422, 19.637], [6.626, 1.76, 19.091], [10.076, 2.843, 22.817], [3.078, 9.564, 21.431], [9.909, 6.98, 19.126], [6.574, 2.84, 22.816], [10.005, 5.812, 17.537], [1.327, 6.797, 23.19], [10.08, 8.092, 22.818], [4.724, 9.667, 18.07], [3.077, 1.591, 21.231], [1.335, 1.243, 16.117], [4.826, 0.177, 21.716], [4.824, 5.426, 21.71], [8.43, 9.703, 17.858], [6.58, 6.838, 21.227], [4.827, 5.64, 19.548], [8.322, 1.544, 23.188], [1.331, 10.03, 17.524], [5.314, 9.538, 15.368], [3.086, 1.9, 19.105], [8.328, 6.794, 23.183], [1.326, 5.43, 21.714], [6.488, 6.94, 19.086], [1.323, 3.991, 23.243], [8.354, 2.939, 19.308], [1.347, 3.049, 19.352], [6.622, 5.585, 17.617], [4.825, 3.985, 23.238], [1.373, 4.471, 17.698], [1.332, 5.986, 19.432], [10.083, 1.593, 21.233], [3.077, 8.09, 22.816], [6.174, 7.086, 14.826], [3.55, 8.268, 13.715], [3.259, 5.791, 17.518], [8.384, 0.404, 19.596], [8.325, 3.987, 23.239], [8.319, 5.666, 19.558], [10.079, 9.564, 21.43], [4.85, 8.207, 19.487], [1.293, 0.447, 19.422], [6.576, 4.311, 21.424], [3.21, 6.964, 19.108], [6.672, 3.015, 17.473], [4.828, 6.792, 23.183], [3.075, 6.841, 21.23], [10.087, 6.843, 21.23], [3.056, 3.243, 17.53], [8.325, 5.426, 21.712], [8.132, 8.138, 19.077], [3.073, 4.313, 21.428], [8.326, 0.176, 21.716], [4.829, 9.234, 23.241], [8.325, 9.236, 23.242], [1.329, 9.239, 23.246], [4.947, 4.292, 17.683], [8.498, 4.324, 15.664], [3.077, 2.83, 15.114], [1.468, 4.665, 15.687], [6.573, 0.169, 17.762], [3.648, 8.705, 11.892], [3.669, 6.277, 15.036], [10.156, 3.247, 17.519], [2.1, 0.05, 9.614], [9.82, 0.591, 17.461], [10.063, 6.07, 15.156], [4.874, 4.256, 15.719], [6.696, 4.882, 14.128], [1.024, 9.299, 15.49], [9.605, 9.386, 13.496], [9.564, 2.132, 15.288]]}, "run_times": ["melt and quench of 2 cells with the learned potential PET-MAD, 64 runs (159 atoms): 2,457 to 6,247 s each on 4 vCPUs (AMD EPYC, Intel Xeon).", "r²SCAN relaxation, 128 runs (159 atoms): 148 to 805 s each on 16 vCPUs (AMD EPYC, Intel Xeon).", "HSE06 single point, 4 runs (159 atoms): 485 to 818 s each on 16 vCPUs (AMD EPYC, Intel Xeon)."]}